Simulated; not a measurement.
{"formula": "Zr2RhGe", "space_group": "Pmc2_1", "property": "Bader charges", "method": {"name": "r²SCAN, with Bader's analysis of the density", "program": "our DFT code", "known_error": "In our tests on over 100 crystals, our DFT code's and VASP's mean charges of an element differed by 0.01 e in the median, and by about 0.3 e at most, in perchlorates, where our DFT code's match a calculation with all the electrons."}, "notes": ["Sites are numbered by element in the order of the structure's list, and are given only where an element's atoms differ by 0.05 e or more.", "A Bader charge is not an oxidation state: in a salt it's usually smaller, and in an alloy it also counts how the atoms share the space.", "Our own script averages the atoms' charges, and gives any maximum of the density on a bond between two like atoms of a non-metal or metalloid to those atoms.", "Electrons between the atoms, as in an electride, count as an atom's unless the density has a maximum there."], "values": {"mean_charges_e": {"Zr": 1.56, "Rh": -1.68, "Ge": -1.43}, "charges_of_unlike_sites_e": {"Zr1": 1.52, "Zr2": 1.59}, "mean_basin_volumes_Å3": {"Zr": 14.7, "Rh": 23.2, "Ge": 22.4}}, "structure": {"cell": {"a": 4.011, "b": 5.458, "c": 6.86}, "sites": [["Zr", "2a", 0, 0.1248, 0], ["Zr", "2b", 0.5, 0.3908, 0.3525], ["Rh", "2a", 0, 0.4007, 0.623], ["Ge", "2b", 0.5, 0.1038, 0.7184]], "relaxed_in": "r²SCAN", "starting_structure": "a calculated one from the Open Quantum Materials Database"}, "ground_state": {"method": "r²SCAN", "program": "our DFT code", "energy_above_hull_meV_per_atom": 45, "magnetic_order": "none"}, "run_times": {"this_property": ["Our DFT code, r²SCAN single point with Bader charges (8 atoms, 600 k-points): 50 s on 4 vCPUs (AMD EPYC)."]}}